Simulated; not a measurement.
{"formula": "Ge3F8", "space_group": "P2_1/c", "property": "effective masses", "method": {"name": "r²SCAN+rVV10 without spin–orbit coupling or phonons, as the bare bands' conductivity masses, averaged over each edge's carriers at 300 K", "program": "The DFT code and BoltzTraP2 26.3.1"}, "notes": ["A carrier's mass is the harmonic mean over directions.", "The distance to the next band is the least at one k-point, among the states within 0.1 eV of the edge.", "Coordinates of k are in the reciprocal axes of the conventional cell.", "The remaining notes are on the crystal's structure and ground state.", "The gap of a halide in r²SCAN+rVV10 is typically 25 to 35% too narrow, by our tests."], "caution": "Some of these results are doubtful; see the notes after them.", "values": {"electron_mass_mₑ": 1.0, "electron_masses_by_direction_mₑ": {"at 28° from the normal to the ab plane": 0.6, "along b": 1.1, "at 28° from a": 2.3}, "electron_mass_within_layers_mₑ": 0.78, "electron_density_of_states_mass_mₑ": 2.3, "effective_density_of_conduction_states_at_300_K_per_cm3": 8.7e+19, "conduction_bottom_at": "near k = (0.34, 0, −0.58)", "distance_to_the_next_conduction_band_eV": 0.28, "hole_mass_mₑ": 3.1, "hole_masses_by_direction_mₑ": {"along b": 2.3, "at 7° from the normal to the ab plane": 2.5, "at 7° from a": 8.6}, "hole_mass_within_layers_mₑ": 2.5, "hole_density_of_states_mass_mₑ": 4.5, "effective_density_of_valence_states_at_300_K_per_cm3": 2.4e+20, "valence_top_at": "near k = (0.34, 0, −0.74)", "distance_to_the_next_valence_band_eV": 0.02}, "structure": {"cell": {"a": 4.86, "b": 5.039, "c": 12.605, "beta": 111.89}, "sites": [["Ge", "2a", 0, 0, 0], ["Ge", "4e", 0.3747, 0.0926, 0.3317], ["F", "4e", 0.0158, 0.5602, 0.3623], ["F", "4e", 0.219, 0.6952, 0.0584], ["F", "4e", 0.3317, 0.1867, 0.0375], ["F", "4e", 0.4127, 0.0799, 0.752]], "relaxed_in": "r²SCAN+rVV10", "starting_structure": "a calculated one from the Materials Project"}, "ground_state": {"method": "r²SCAN+rVV10", "program": "dft", "energy_above_hull_meV_per_atom": 0, "magnetic_order": "none"}, "notes_on_the_results": {"on_the_method": {"known_error": "We have no test on bands as narrow as its holes', whose masses depend strongly on the functional, and whose real carriers often hop as small polarons, while in our tests the electrons' masses of 12 semiconductors were 8% off HSE06's."}}, "run_times": {"this_property": ["r²SCAN+rVV10 single point with band energies, 6 runs (22 atoms, 32 k-points): from 10 s (bands at 68 k-points) to 48 s (bands at 320 k-points) on 16 vCPUs (AMD EPYC), summing to 2.4 min.", "r²SCAN+rVV10 single point with band energies (22 atoms, 32 k-points, bands at 1 k-point): 13 s on 4 vCPUs (AMD EPYC).", "BoltzTraP2, band interpolation and Boltzmann transport (22 atoms, 4 bands, 615 irreducible k-points): 28 s on 4 vCPUs (AMD EPYC).", "Together these used 41 vCPU-minutes."]}}